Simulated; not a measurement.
{"formula": "GaTaO4", "space_group": "I4_1md", "property": "band gap under pressure", "method": {"name": "r²SCAN, from cells of slightly less and more volume with the shape and atoms relaxed, at 0 K", "program": "dft", "known_error": "In our tests of r²SCAN on nine mostly stiff crystals without moments, the gap's dE/d ln V was on average 1.0 eV from the measured one and its dE/dP 7 meV per GPa, though a soft crystal's error per GPa can be many times that."}, "notes": ["The slopes leave out spin–orbit coupling, which can change them.", "The remaining notes are on the crystal's structure and ground state.", "The gap in r²SCAN is typically 20 to 30% too narrow, by our tests."], "caution": "The crystal's structure or ground state is in some doubt; see the notes after the results.", "structure": {"cell": {"a": 6.56, "c": 6.051}, "sites": [["Ga", "4a", 0, 0, 0], ["Ta", "4a", 0, 0, 0.49], ["O", "8b", 0, 0.1956, 0.7513], ["O", "8b", 0, 0.2006, 0.2571]], "relaxed_in": "r²SCAN", "starting_structure": "a calculated one from the Alexandria database"}, "values": {"gap_slope_with_pressure_meV_per_GPa": 6.2, "gap_slope_with_log_volume_eV": -1.45, "least_direct_gap_slope_with_log_volume_eV": -1.45, "hydrostatic_bulk_modulus_GPa": 232}, "ground_state": {"method": "r²SCAN", "program": "dft", "energy_above_hull_meV_per_atom": 40, "band_gap_eV": 2.94, "band_gap_with_spin_orbit_eV": 2.93, "magnetic_order": "none"}, "notes_on_the_results": {"notes": ["With 2% less and more volume (steps of 0.02 in ln V), and the shape and atoms relaxed, the pressure changes by +4.85 and −4.42 GPa, which is a bulk modulus of 232 GPa. Each 1% of volume changes a by 0.38% and c by 0.24%.", "The r²SCAN gap changes by +28 meV when squeezed and by −30 meV when stretched, so dE/d ln V is −1.45 eV and dE/dP is 6.2 meV per GPa.", "The gap stays direct, so the least direct gap has nearly the same slope.", "The remaining notes are on the crystal's structure and ground state.", "The crystal lies 40 meV per atom above another structure of this formula, one built by analogy with a form of InTaO₄, in space group P2/c."]}, "run_times": {"this_property": ["r²SCAN relaxation in a fixed cell, 5 runs (12 atoms, 7×7×7 k-mesh): from 6 s (1 step) to 14 s (5 steps) on 16 vCPUs (AMD EPYC), summing to 51 s.", "r²SCAN single point with band energies, 3 runs (12 atoms, 4×4×4 k-mesh): from 8 s (bands at 36 k-points) to 9 s (bands at 38 k-points) on 4 vCPUs (AMD EPYC), summing to 25 s.", "Together these used 15 vCPU-minutes."]}}